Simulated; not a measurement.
{"material": "amorphous Y₃₄Hf₃₃Si₃₃ oxide", "family": "amorphous high-κ oxides", "design": {"base": "Hf", "second": "Y", "second_percent": 34, "third": "Si", "third_percent": 33, "fourth": null, "fourth_percent": 0, "nitrogen": 0}, "nominal_atomic_percent": {"Hf": 11.66, "O": 64.66, "Si": 11.66, "Y": 12.01}, "method": "One cell of this glass, which learned potentials quenched from the melt and DFT then relaxed. One cell's values scatter about the glass's. Springs kept the hot anions from pairing. So fast a quench leaves more disorder than a real glass has, and the composition may really crystallise or unmix. VASP then calculated the cells in r²SCAN+rVV10 at one k-point, without spin. A cell counts as relaxed if no force is over 0.15 eV/Å. A learned potential proposes how the ions follow a strain or a field, and directions in which it slides are pinned. That can leave one cell's modulus a fifth too high. The moduli are Voigt's averages, an upper bound. Neighbours are counted within 1.32 times the cation's usual distance to its three nearest anions, and their means are over the cations. The mean bond length averages each kind of bond's median. The formation energy is from the elements' crystals and molecules, whose runs had their own cutoff and k-meshes, with no correction. The electrons' responses are plain r²SCAN's. The spectrum is of independent electrons on a finer mesh, with the empty bands raised by HSE06's shift. Tauc's line is fitted where α is 30,000 to 200,000 per cm, and no gap is given where it ends well below the cells' lowest transitions. The index is at 633 nm, from ε∞ in a finite field, with that spectrum's dispersion.", "check_against_measurements": {"summary": "Against measurements on dense films and bulk glasses of oxides and oxynitrides, this method's mean error, and its root-mean-square error in a change, were: density 1% low and 5% (45 cases); Young's modulus 18% low and 21% (29 cases); index 1% high and 3% (34 cases); dielectric constant κ 3% low and 37% (76 cases); Tauc gap 13% low and 23% (31 cases, and 1 with no value). Over amorphous materials of all sorts, they were 1% high and 2% for 50 bond lengths, and 1% high and 13% for 53 coordination numbers. No formation energy or thermal conductivity was compared.", "properties": {"density": {"bar": "met", "least_change_taken_as_resolved": "12%"}, "Young's modulus": {"bar": "missed, with an error in a change of 21% (23% among films), against a bar of 11% and 64% for predicting no change", "least_change_taken_as_resolved": "26%"}, "refractive index": {"bar": "missed, with an error in a change of 4.1% among films, against a bar of 3.5% and 19% for predicting no change", "least_change_taken_as_resolved": "7%"}, "dielectric constant κ": {"bar": "missed, with an error in a change of 37% (45% among films), against a bar of 15% and 90% for predicting no change", "least_change_taken_as_resolved": "57%"}, "Tauc gap": {"bar": "missed, with an error in a change of 23%, against a bar of 9% and 39% for predicting no change", "least_change_taken_as_resolved": "26%"}, "mean bond length": {"bar": "missed, with an error in a change of 2.7% among films, against a bar of 2% and 22% for predicting no change", "least_change_taken_as_resolved": "4%"}, "mean coordination number": {"bar": "missed, with an error in a change of 13% (15% among films), against a bar of 10% and 69% for predicting no change", "least_change_taken_as_resolved": "17%"}}}, "atoms_in_the_cell": {"Hf": 12, "O": 66, "Si": 12, "Y": 12}, "density_g_per_cm3": 5.767, "youngs_modulus_gpa": 110.935, "mean_coordination": 5.722, "mean_bond_length_angstrom": 2.08, "formation_energy_ev_per_atom": -3.524, "static_dielectric_constant": 12.502, "refractive_index": 1.869, "tauc_gap_ev": 5.837, "bulk_modulus_gpa": 98.269, "shear_modulus_gpa": 42.282, "electronic_dielectric_constant": 3.411, "hse06_gap_between_levels_at_gamma_ev": 5.143, "failures": [], "structure_from_the_learned_potential": {"cubic_cell_side_angstrom": 10.998, "positions_angstrom": {"Hf": [[5.599, 10.82, 9.836], [6.9, 8.885, 4.275], [8.842, 0.118, 9.525], [0.591, 6.849, 4.014], [10.276, 3.836, 4.907], [3.724, 8.973, 5.089], [4.26, 3.36, 5.035], [9.382, 10.944, 5.012], [2.355, 2.117, 10.064], [8.184, 0.269, 1.938], [4.317, 7.732, 10.315], [8.717, 4.888, 8.522]], "O": [[6.137, 6.603, 10.728], [2.493, 2.799, 5.754], [4.953, 4.971, 1.435], [4.363, 1.818, 3.541], [10.951, 5.102, 8.668], [5.041, 7.896, 3.964], [3.74, 10.204, 2.936], [10.284, 0.88, 8.353], [1.931, 1.274, 2.887], [10.96, 10.326, 6.011], [10.868, 2.917, 6.797], [4.612, 1.721, 9.849], [5.436, 2.528, 6.528], [0.765, 5.111, 5.136], [2.854, 6.805, 0.126], [4.821, 10.797, 7.871], [7.766, 1.156, 3.967], [10.173, 7.461, 5.703], [0.584, 5.274, 0.465], [10.542, 1.122, 2.086], [4.5, 6.511, 8.672], [2.355, 0.699, 8.402], [3.565, 9.591, 9.676], [6.154, 3.865, 10.478], [7.944, 9.879, 5.821], [9.388, 5.633, 4.122], [6.367, 3.651, 4.005], [9.339, 4.603, 10.522], [0.453, 3.615, 2.911], [1.814, 8.179, 4.941], [9.718, 10.906, 0.335], [6.102, 8.823, 9.474], [0.23, 8.076, 9.179], [2.916, 3.6, 8.753], [8.934, 3.363, 3.347], [7.428, 5.262, 1.525], [4.835, 0.228, 0.823], [8.757, 6.961, 8.485], [8.729, 1.492, 6.282], [9.142, 5.009, 6.433], [2.649, 9.51, 7.083], [10.879, 1.717, 4.552], [7.31, 7.555, 2.808], [8.897, 9.954, 3.274], [0.692, 9.615, 1.563], [4.996, 8.631, 1.061], [2.181, 6.611, 7.304], [8.664, 2.897, 8.451], [1.936, 6.753, 2.625], [1.357, 0.648, 0.041], [6.818, 5.209, 8.104], [2.994, 3.02, 0.739], [7.349, 10.601, 0.139], [4.588, 7.649, 6.485], [10.435, 7.015, 2.368], [9.345, 7.765, 10.958], [2.877, 0.042, 5.035], [6.45, 10.131, 2.556], [7.481, 7.078, 5.574], [8.968, 9.37, 8.804], [7.188, 2.124, 1.82], [3.891, 4.836, 3.776], [4.077, 4.946, 6.629], [0.546, 2.998, 10.077], [7.103, 0.608, 8.703], [5.459, 10.072, 5.219]], "Si": [[3.302, 10.382, 8.259], [10.969, 4.48, 10.182], [0.508, 2.006, 3.061], [9.633, 2.079, 7.493], [4.959, 10.015, 1.869], [8.966, 6.392, 5.51], [3.773, 6.449, 7.204], [0.261, 0.015, 0.98], [9.638, 8.001, 9.387], [6.241, 5.146, 0.435], [3.244, 0.66, 3.596], [7.477, 2.666, 3.378]], "Y": [[5.865, 5.848, 3.355], [1.409, 0.968, 6.382], [7.348, 8.18, 0.784], [2.71, 5.012, 1.715], [0.788, 7.629, 0.745], [9.583, 5.098, 1.831], [6.585, 7.367, 7.839], [6.438, 0.592, 6.492], [5.112, 3.648, 8.426], [1.637, 4.435, 7.215], [5.046, 2.464, 0.953], [0.739, 8.392, 6.979]]}}, "structure_relaxed_by_dft": {"cubic_cell_side_angstrom": 10.983, "positions_angstrom": {"Hf": [[5.601, 10.818, 9.823], [6.888, 8.877, 4.265], [8.837, 0.152, 9.519], [0.585, 6.856, 4.011], [10.27, 3.831, 4.899], [3.716, 8.974, 5.079], [4.249, 3.36, 5.033], [9.369, 10.919, 5.008], [2.364, 2.11, 10.051], [8.177, 0.277, 1.937], [4.315, 7.717, 10.303], [8.698, 4.88, 8.515]], "O": [[6.14, 6.6, 10.711], [2.479, 2.789, 5.735], [4.945, 4.96, 1.423], [4.348, 1.812, 3.535], [10.933, 5.092, 8.651], [5.039, 7.889, 3.959], [3.734, 10.185, 2.936], [10.296, 0.865, 8.323], [1.913, 1.254, 2.868], [10.947, 10.302, 6.001], [10.851, 2.919, 6.78], [4.601, 1.73, 9.841], [5.42, 2.529, 6.523], [0.77, 5.116, 5.127], [2.849, 6.788, 0.124], [4.817, 10.781, 7.86], [7.745, 1.143, 3.969], [10.155, 7.449, 5.705], [0.581, 5.265, 0.472], [10.511, 1.13, 2.062], [4.498, 6.496, 8.66], [2.356, 0.694, 8.396], [3.557, 9.565, 9.666], [6.165, 3.857, 10.459], [7.929, 9.855, 5.821], [9.383, 5.625, 4.117], [6.349, 3.64, 4.005], [9.32, 4.592, 10.509], [0.456, 3.612, 2.918], [1.816, 8.172, 4.935], [9.708, 10.846, 0.335], [6.097, 8.817, 9.471], [0.245, 8.072, 9.18], [2.908, 3.594, 8.736], [8.922, 3.356, 3.356], [7.419, 5.244, 1.534], [4.823, 0.234, 0.821], [8.757, 6.954, 8.466], [8.72, 1.491, 6.268], [9.124, 4.995, 6.427], [2.651, 9.493, 7.065], [10.853, 1.699, 4.54], [7.298, 7.548, 2.791], [8.885, 9.943, 3.272], [0.707, 9.603, 1.595], [4.989, 8.618, 1.059], [2.178, 6.608, 7.297], [8.664, 2.879, 8.463], [1.931, 6.751, 2.618], [1.351, 0.635, 0.028], [6.805, 5.212, 8.078], [2.988, 3.005, 0.75], [7.334, 10.617, 0.132], [4.588, 7.65, 6.475], [10.415, 7.025, 2.367], [9.337, 7.722, 10.947], [2.851, 0.039, 5.03], [6.446, 10.123, 2.547], [7.464, 7.062, 5.556], [8.962, 9.374, 8.821], [7.185, 2.121, 1.819], [3.889, 4.833, 3.768], [4.068, 4.943, 6.604], [0.546, 2.988, 10.064], [7.096, 0.614, 8.682], [5.446, 10.076, 5.199]], "Si": [[3.3, 10.358, 8.249], [10.952, 4.473, 10.168], [0.498, 1.999, 3.051], [9.627, 2.073, 7.484], [4.952, 10.004, 1.864], [8.949, 6.377, 5.505], [3.773, 6.447, 7.191], [0.261, 0.001, 0.978], [9.634, 7.995, 9.381], [6.241, 5.14, 0.434], [3.227, 0.654, 3.592], [7.468, 2.659, 3.381]], "Y": [[5.858, 5.849, 3.352], [1.394, 0.965, 6.389], [7.347, 8.19, 0.772], [2.7, 5.006, 1.714], [0.795, 7.621, 0.748], [9.569, 5.11, 1.826], [6.583, 7.374, 7.824], [6.429, 0.599, 6.475], [5.106, 3.644, 8.413], [1.634, 4.438, 7.201], [5.04, 2.471, 0.966], [0.737, 8.38, 6.979]]}}, "run_times": ["melt and quench on the learned potential PET-MAD-S 1.6 (with VASP's single points, to correct its pressure), 6 runs (96 to 102 atoms): 6,607 to 10,353 s each on 4 vCPUs (AMD EPYC).", "r²SCAN+rVV10 relaxation in VASP, 6 runs (96 to 102 atoms): 234 to 477 s each on 16 vCPUs (AMD EPYC, Intel Xeon).", "r²SCAN response to a field in VASP, 4 runs (96 to 102 atoms): 892 to 1,740 s each on 16 vCPUs (AMD EPYC, Intel Xeon).", "r²SCAN+rVV10 force constants in VASP, 4 runs (96 to 102 atoms): 483 to 1,546 s each on 16 vCPUs (AMD EPYC, Intel Xeon).", "r²SCAN+rVV10 elastic constants in VASP, 6 runs (96 to 102 atoms): 704 to 1,409 s each on 16 vCPUs (AMD EPYC, Intel Xeon).", "HSE06 levels in VASP, 4 runs (96 to 102 atoms): 180 to 244 s each on 16 vCPUs (AMD EPYC, Intel Xeon).", "r²SCAN optical spectrum in VASP, 4 runs (96 to 102 atoms): 384 to 739 s each on 16 vCPUs (AMD EPYC)."]}